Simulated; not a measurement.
{"material": "amorphous Ti₀.₉La₀.₁O₁.₉₅ on 4H-SiC", "family": "amorphous insulators on GaN and silicon carbide", "design": {"channel": "4H-SiC", "host": "Ti", "guest": "La", "share": 0.1, "nitrogen": 0}, "what": "one periodic stack of amorphous Ti₀.₉La₀.₁O₁.₉₅ and 4H-SiC(0001), with two interfaces", "formula": "La4Ti31C120H24O80Si120", "method": "Quenched from the melt with the learned potential PET-MAD, and partly relaxed in r²SCAN with the channel's inner planes held. The barriers use this stack's line-up, HSE06 edges for the channel, and dielectric-dependent PBE0 edges for the vibrating glass. The channel is two mirrored halves, whose backs are capped with hydrogen and face each other across a gap.", "check_against_measurements": {"summary": "Barriers for holes were compared with 18 photoemission values from three groups, mostly of simple oxides on GaN. A change of insulator within one group's values was 0.63 eV off, against 1.03 eV for predicting no change, but among the metal oxides alone it was hardly better than predicting no change. Barriers for electrons failed the same check (1.6 eV off, no better than no change), and oxynitrides, the interface's own dipole and the other properties are unchecked.", "properties": {"barrier for holes": {"bar": "missed, with an error in a change of 0.63 eV, where 0.5 was allowed and predicting no change gives 1.03", "least_change_taken_as_resolved": "0.65 eV"}}, "failed": {"barrier for electrons": "an error in a change of 1.63 eV, against a bar of 0.50 and 1.60 for predicting no change"}}, "known_limit": "Against 12 measured cases on GaN and SiC, ten of this method's conduction edges were within about 0.8 eV, as often high as low. MgO's was about 3 eV too low, and that of an oxide of Al and Ti 1.5 eV too high. So a change in the barrier for electrons between insulators was no better than predicting none.", "caveats": ["By our own rule, a cell is partly crystallised if its cations' strongest Bragg peak is over half a perfect crystal's. Glassy ones have 0.15 to 0.4 of it, and some lie between.", "The hybrid's gaps of these glasses can miss those of real films by about 2 eV either way. Silica's is 9.9 eV against a measured 8.9 (Afanas'ev and Stesmans, 2000), and MgO's barriers on GaN are 2.3 eV for holes and 0.1 for electrons, against a measured 1.2 and 2.8 (Supardan and colleagues, 2019)."], "quench_ps": 13.8, "partly_crystallised": false, "strongest_bragg_peak_of_the_cations": 0.202, "barriers_ev": {"electrons": -0.578, "holes": 2.195}, "r2scan_gap_at_one_k_point_ev": 1.617, "largest_force_left_ev_angstrom": 0.043, "structure_from_learned_potential": {"lattice_angstrom": [[9.228, 5.328, 0.0], [-9.228, 5.328, 0.0], [0.0, 0.0, 45.289]], "sites_fractional": [["Si", 0.9983, 0.5024, 0.6052], ["Si", 0.1658, 0.8342, 0.6068], ["Si", 0.0004, 0.0063, 0.6038], ["Si", 0.168, 0.336, 0.6049], ["Si", 0.3344, 0.6734, 0.6054], ["Si", 0.3343, 0.1697, 0.605], ["Si", 0.4964, 0.4987, 0.6064], ["Si", 0.6675, 0.8378, 0.6037], ["Si", 0.4991, 0.0037, 0.6053], ["Si", 0.6676, 0.3369, 0.6049], ["Si", 0.8369, 0.6716, 0.6064], ["Si", 0.8347, 0.1719, 0.6048], ["C", 0.1657, 0.669, 0.5916], ["C", 0.3312, 0.0008, 0.5917], ["C", 0.1692, 0.1706, 0.5905], ["C", 0.3337, 0.5047, 0.5919], ["C", 0.5004, 0.8379, 0.5908], ["C", 0.5008, 0.3357, 0.5911], ["C", 0.6663, 0.667, 0.5928], ["C", 0.8334, 0.0047, 0.5903], ["C", 0.6668, 0.1691, 0.5914], ["C", 0.8328, 0.5036, 0.5912], ["C", 0.0016, 0.8377, 0.5919], ["C", 0.0017, 0.3371, 0.5911], ["Si", 0.1664, 0.6671, 0.5499], ["Si", 0.3324, 0.9997, 0.5499], ["Si", 0.1673, 0.1673, 0.5493], ["Si", 0.3333, 0.5008, 0.5499], ["Si", 0.4998, 0.8342, 0.5495], ["Si", 0.5002, 0.3338, 0.5496], ["Si", 0.6665, 0.666, 0.5502], ["Si", 0.8333, 0.0011, 0.5491], ["Si", 0.6666, 0.1668, 0.5496], ["Si", 0.8331, 0.5008, 0.5497], ["Si", 0.0006, 0.8339, 0.55], ["Si", 0.0004, 0.3341, 0.5496], ["C", 0.1667, 0.5, 0.5357], ["C", 0.3333, 0.8333, 0.5357], ["C", 0.1667, 1.0, 0.5357], ["C", 0.3333, 0.3333, 0.5357], ["C", 0.5, 0.6667, 0.5357], ["C", 0.5, 0.1667, 0.5357], ["C", 0.6667, 0.5, 0.5357], ["C", 0.8333, 0.8333, 0.5357], ["C", 0.6667, 1.0, 0.5357], ["C", 0.8333, 0.3333, 0.5357], ["C", 0.0, 0.6667, 0.5357], ["C", 0.0, 0.1667, 0.5357], ["Si", 0.1667, 0.5, 0.4939], ["Si", 0.3333, 0.8333, 0.4939], ["Si", 0.1667, 1.0, 0.4939], ["Si", 0.3333, 0.3333, 0.4939], ["Si", 0.5, 0.6667, 0.4939], ["Si", 0.5, 0.1667, 0.4939], ["Si", 0.6667, 0.5, 0.4939], ["Si", 0.8333, 0.8333, 0.4939], ["Si", 0.6667, 1.0, 0.4939], ["Si", 0.8333, 0.3333, 0.4939], ["Si", 0.0, 0.6667, 0.4939], ["Si", 0.0, 0.1667, 0.4939], ["C", 0.1667, 0.6667, 0.48], ["C", 0.3333, 0.0, 0.48], ["C", 0.1667, 0.1667, 0.48], ["C", 0.3333, 0.5, 0.48], ["C", 0.5, 0.8333, 0.48], ["C", 0.5, 0.3333, 0.48], ["C", 0.6667, 0.6667, 0.48], ["C", 0.8333, 0.0, 0.48], ["C", 0.6667, 0.1667, 0.48], ["C", 0.8333, 0.5, 0.48], ["C", 0.0, 0.8333, 0.48], ["C", 0.0, 0.3333, 0.48], ["Si", 0.1667, 0.6667, 0.4383], ["Si", 0.3333, 0.0, 0.4383], ["Si", 0.1667, 0.1667, 0.4383], ["Si", 0.3333, 0.5, 0.4383], ["Si", 0.5, 0.8333, 0.4383], ["Si", 0.5, 0.3333, 0.4383], ["Si", 0.6667, 0.6667, 0.4383], ["Si", 0.8333, 0.0, 0.4383], ["Si", 0.6667, 0.1667, 0.4383], ["Si", 0.8333, 0.5, 0.4383], ["Si", 0.0, 0.8333, 0.4383], ["Si", 0.0, 0.3333, 0.4383], ["C", 1.0, 0.5, 0.4245], ["C", 0.1667, 0.8333, 0.4245], ["C", 0.0, 0.0, 0.4245], ["C", 0.1667, 0.3333, 0.4245], ["C", 0.3333, 0.6667, 0.4245], ["C", 0.3333, 0.1667, 0.4245], ["C", 0.5, 0.5, 0.4245], ["C", 0.6667, 0.8333, 0.4245], ["C", 0.5, 1.0, 0.4245], ["C", 0.6667, 0.3333, 0.4245], ["C", 0.8333, 0.6667, 0.4245], ["C", 0.8333, 0.1667, 0.4245], ["Si", 1.0, 0.5, 0.3827], ["Si", 0.1667, 0.8333, 0.3827], ["Si", 0.0, 0.0, 0.3827], ["Si", 0.1667, 0.3333, 0.3827], ["Si", 0.3333, 0.6667, 0.3827], ["Si", 0.3333, 0.1667, 0.3827], ["Si", 0.5, 0.5, 0.3827], ["Si", 0.6667, 0.8333, 0.3827], ["Si", 0.5, 1.0, 0.3827], ["Si", 0.6667, 0.3333, 0.3827], ["Si", 0.8333, 0.6667, 0.3827], ["Si", 0.8333, 0.1667, 0.3827], ["C", 0.1667, 0.6667, 0.3688], ["C", 0.3333, 0.0, 0.3688], ["C", 0.1667, 0.1667, 0.3688], ["C", 0.3333, 0.5, 0.3688], ["C", 0.5, 0.8333, 0.3688], ["C", 0.5, 0.3333, 0.3688], ["C", 0.6667, 0.6667, 0.3688], ["C", 0.8333, 0.0, 0.3688], ["C", 0.6667, 0.1667, 0.3688], ["C", 0.8333, 0.5, 0.3688], ["C", 0.0, 0.8333, 0.3688], ["C", 0.0, 0.3333, 0.3688], ["H", 0.1667, 0.6667, 0.3452], ["H", 0.3333, 0.0, 0.3452], ["H", 0.1667, 0.1667, 0.3452], ["H", 0.3333, 0.5, 0.3452], ["H", 0.5, 0.8333, 0.3452], ["H", 0.5, 0.3333, 0.3452], ["H", 0.6667, 0.6667, 0.3452], ["H", 0.8333, 0.0, 0.3452], ["H", 0.6667, 0.1667, 0.3452], ["H", 0.8333, 0.5, 0.3452], ["H", 0.0, 0.8333, 0.3452], ["H", 0.0, 0.3333, 0.3452], ["Si", 0.9992, 0.4998, 0.0015], ["Si", 0.1666, 0.8328, 0.0019], ["Si", 0.0008, 0.9954, 0.9983], ["Si", 0.1651, 0.3306, 0.0004], ["Si", 0.327, 0.6651, 0.0002], ["Si", 0.3326, 0.1626, 0.0022], ["Si", 0.4948, 0.4935, 0.9995], ["Si", 0.6542, 0.8213, 0.9992], ["Si", 0.5017, 0.9986, 0.9997], ["Si", 0.6641, 0.3317, 0.9994], ["Si", 0.8276, 0.6593, 0.9983], ["Si", 0.8353, 0.1723, 0.0001], ["C", 0.1639, 0.6652, 0.0153], ["C", 0.3347, 0.9985, 0.0148], ["C", 0.1644, 0.1639, 0.0139], ["C", 0.3314, 0.4985, 0.0133], ["C", 0.4952, 0.8297, 0.0141], ["C", 0.4986, 0.3317, 0.0144], ["C", 0.6622, 0.6602, 0.0132], ["C", 0.829, 0.9964, 0.0112], ["C", 0.667, 0.1673, 0.0137], ["C", 0.831, 0.4971, 0.0138], ["C", 0.9952, 0.8283, 0.0132], ["C", 0.0018, 0.3337, 0.0147], ["Si", 0.1664, 0.6665, 0.0562], ["Si", 0.334, 0.9998, 0.056], ["Si", 0.1658, 0.166, 0.0556], ["Si", 0.3333, 0.4999, 0.0554], ["Si", 0.4992, 0.8328, 0.0555], ["Si", 0.5003, 0.3336, 0.0558], ["Si", 0.6659, 0.6653, 0.0551], ["Si", 0.8323, 0.9991, 0.0545], ["Si", 0.6668, 0.167, 0.0554], ["Si", 0.8328, 0.4997, 0.0554], ["Si", 0.9985, 0.8321, 0.0552], ["Si", 0.0004, 0.3334, 0.056], ["C", 0.1667, 0.5, 0.0694], ["C", 0.3333, 0.8333, 0.0694], ["C", 0.1667, 1.0, 0.0694], ["C", 0.3333, 0.3333, 0.0694], ["C", 0.5, 0.6667, 0.0694], ["C", 0.5, 0.1667, 0.0694], ["C", 0.6667, 0.5, 0.0694], ["C", 0.8333, 0.8333, 0.0694], ["C", 0.6667, 1.0, 0.0694], ["C", 0.8333, 0.3333, 0.0694], ["C", 0.0, 0.6667, 0.0694], ["C", 0.0, 0.1667, 0.0694], ["Si", 0.1667, 0.5, 0.1112], ["Si", 0.3333, 0.8333, 0.1112], ["Si", 0.1667, 1.0, 0.1112], ["Si", 0.3333, 0.3333, 0.1112], ["Si", 0.5, 0.6667, 0.1112], ["Si", 0.5, 0.1667, 0.1112], ["Si", 0.6667, 0.5, 0.1112], ["Si", 0.8333, 0.8333, 0.1112], ["Si", 0.6667, 1.0, 0.1112], ["Si", 0.8333, 0.3333, 0.1112], ["Si", 0.0, 0.6667, 0.1112], ["Si", 0.0, 0.1667, 0.1112], ["C", 0.1667, 0.6667, 0.1251], ["C", 0.3333, 0.0, 0.1251], ["C", 0.1667, 0.1667, 0.1251], ["C", 0.3333, 0.5, 0.1251], ["C", 0.5, 0.8333, 0.1251], ["C", 0.5, 0.3333, 0.1251], ["C", 0.6667, 0.6667, 0.1251], ["C", 0.8333, 0.0, 0.1251], ["C", 0.6667, 0.1667, 0.1251], ["C", 0.8333, 0.5, 0.1251], ["C", 0.0, 0.8333, 0.1251], ["C", 0.0, 0.3333, 0.1251], ["Si", 0.1667, 0.6667, 0.1668], ["Si", 0.3333, 0.0, 0.1668], ["Si", 0.1667, 0.1667, 0.1668], ["Si", 0.3333, 0.5, 0.1668], ["Si", 0.5, 0.8333, 0.1668], ["Si", 0.5, 0.3333, 0.1668], ["Si", 0.6667, 0.6667, 0.1668], ["Si", 0.8333, 0.0, 0.1668], ["Si", 0.6667, 0.1667, 0.1668], ["Si", 0.8333, 0.5, 0.1668], ["Si", 0.0, 0.8333, 0.1668], ["Si", 0.0, 0.3333, 0.1668], ["C", 1.0, 0.5, 0.1806], ["C", 0.1667, 0.8333, 0.1806], ["C", 0.0, 0.0, 0.1806], ["C", 0.1667, 0.3333, 0.1806], ["C", 0.3333, 0.6667, 0.1806], ["C", 0.3333, 0.1667, 0.1806], ["C", 0.5, 0.5, 0.1806], ["C", 0.6667, 0.8333, 0.1806], ["C", 0.5, 1.0, 0.1806], ["C", 0.6667, 0.3333, 0.1806], ["C", 0.8333, 0.6667, 0.1806], ["C", 0.8333, 0.1667, 0.1806], ["Si", 1.0, 0.5, 0.2224], ["Si", 0.1667, 0.8333, 0.2224], ["Si", 0.0, 0.0, 0.2224], ["Si", 0.1667, 0.3333, 0.2224], ["Si", 0.3333, 0.6667, 0.2224], ["Si", 0.3333, 0.1667, 0.2224], ["Si", 0.5, 0.5, 0.2224], ["Si", 0.6667, 0.8333, 0.2224], ["Si", 0.5, 1.0, 0.2224], ["Si", 0.6667, 0.3333, 0.2224], ["Si", 0.8333, 0.6667, 0.2224], ["Si", 0.8333, 0.1667, 0.2224], ["C", 0.1667, 0.6667, 0.2363], ["C", 0.3333, 0.0, 0.2363], ["C", 0.1667, 0.1667, 0.2363], ["C", 0.3333, 0.5, 0.2363], ["C", 0.5, 0.8333, 0.2363], ["C", 0.5, 0.3333, 0.2363], ["C", 0.6667, 0.6667, 0.2363], ["C", 0.8333, 0.0, 0.2363], ["C", 0.6667, 0.1667, 0.2363], ["C", 0.8333, 0.5, 0.2363], ["C", 0.0, 0.8333, 0.2363], ["C", 0.0, 0.3333, 0.2363], ["H", 0.1667, 0.6667, 0.2599], ["H", 0.3333, 0.0, 0.2599], ["H", 0.1667, 0.1667, 0.2599], ["H", 0.3333, 0.5, 0.2599], ["H", 0.5, 0.8333, 0.2599], ["H", 0.5, 0.3333, 0.2599], ["H", 0.6667, 0.6667, 0.2599], ["H", 0.8333, 0.0, 0.2599], ["H", 0.6667, 0.1667, 0.2599], ["H", 0.8333, 0.5, 0.2599], ["H", 0.0, 0.8333, 0.2599], ["H", 0.0, 0.3333, 0.2599], ["O", 0.8282, 0.0602, 0.8533], ["O", 0.0093, 0.3563, 0.6887], ["O", 0.8795, 0.5304, 0.6904], ["Ti", 0.2252, 0.8288, 0.7845], ["La", 0.988, 0.5679, 0.8761], ["Ti", 0.9899, 0.1692, 0.8744], ["O", 0.3828, 0.1399, 0.8577], ["O", 0.93, 0.4806, 0.8206], ["Ti", 0.6133, 0.6099, 0.7785], ["O", 0.3431, 0.6995, 0.641], ["O", 0.1963, 0.62, 0.8453], ["O", 0.486, 0.4358, 0.8575], ["Ti", 0.3711, 0.6679, 0.8307], ["Ti", 0.1812, 0.0244, 0.8399], ["O", 0.6018, 0.1877, 0.8095], ["O", 0.308, 0.6601, 0.9643], ["O", 0.4873, 0.0098, 0.6415], ["Ti", 0.6225, 0.9116, 0.8654], ["O", 0.9514, 0.2216, 0.9113], ["O", 0.3356, 0.1647, 0.9661], ["O", 0.3227, 0.811, 0.9158], ["O", 0.5914, 0.08, 0.8702], ["O", 0.4694, 0.4719, 0.642], ["O", 0.6285, 0.7947, 0.9637], ["Ti", 0.8496, 0.3725, 0.671], ["O", 0.3717, 0.0075, 0.6903], ["O", 0.6129, 0.8992, 0.9048], ["La", 0.8168, 0.9848, 0.9381], ["Ti", 0.5179, 0.1785, 0.6685], ["Ti", 0.3066, 0.5508, 0.7693], ["O", 0.6691, 0.3287, 0.6412], ["O", 0.9955, 0.0285, 0.6392], ["O", 0.0299, 0.9985, 0.8173], ["O", 0.1935, 0.0727, 0.735], ["O", 0.1664, 0.3307, 0.9629], ["O", 0.8595, 0.2021, 0.9642], ["Ti", 0.3453, 0.3005, 0.9402], ["Ti", 0.6757, 0.857, 0.6782], ["Ti", 0.9911, 0.1644, 0.6632], ["O", 0.2922, 0.9735, 0.8141], ["O", 0.6559, 0.3366, 0.9634], ["O", 0.0069, 0.9919, 0.9626], ["Ti", 0.0864, 0.927, 0.9049], ["O", 0.9912, 0.2611, 0.7987], ["La", 0.4824, 0.0738, 0.9208], ["O", 0.9569, 0.9832, 0.8973], ["O", 0.1894, 0.6781, 0.6916], ["O", 0.3031, 0.9085, 0.7498], ["O", 0.8057, 0.6329, 0.9624], ["O", 0.5122, 0.8598, 0.6881], ["O", 0.7785, 0.2381, 0.7577], ["O", 0.0016, 0.8445, 0.696], ["Ti", 0.3615, 0.2872, 0.879], ["O", 0.1413, 0.4596, 0.7469], ["O", 0.5065, 0.6614, 0.8009], ["O", 0.1706, 0.1838, 0.8605], ["Ti", 0.6981, 0.4838, 0.9344], ["O", 0.8013, 0.4441, 0.9112], ["O", 0.6782, 0.2231, 0.6887], ["O", 0.0378, 0.7403, 0.9165], ["O", 0.2945, 0.709, 0.7897], ["O", 0.8612, 0.6864, 0.6423], ["Ti", 0.3486, 0.8274, 0.6696], ["O", 0.2536, 0.4735, 0.8095], ["Ti", 0.0656, 0.4171, 0.8228], ["O", 0.8603, 0.0138, 0.6891], ["Ti", 0.6529, 0.2824, 0.7741], ["Ti", 0.03, 0.3626, 0.9409], ["O", 0.447, 0.2826, 0.6913], ["O", 0.6641, 0.7033, 0.7453], ["O", 0.4765, 0.6801, 0.8664], ["O", 0.3457, 0.1819, 0.6412], ["Ti", 0.1745, 0.5061, 0.7067], ["Ti", 0.031, 0.0213, 0.7131], ["O", 0.7034, 0.4791, 0.784], ["O", 0.4963, 0.3188, 0.9153], ["O", 0.026, 0.3473, 0.86], ["O", 0.6733, 0.8495, 0.6391], ["Ti", 0.8613, 0.602, 0.8086], ["O", 0.473, 0.4702, 0.9621], ["O", 0.3216, 0.468, 0.6951], ["O", 0.1087, 0.8781, 0.8658], ["O", 0.7603, 0.9855, 0.7925], ["O", 0.2549, 0.0911, 0.9124], ["O", 0.4803, 0.88, 0.8343], ["O", 0.7902, 0.7375, 0.8011], ["O", 0.5168, 0.0038, 0.9643], ["Ti", 0.876, 0.145, 0.7697], ["O", 0.7991, 0.6007, 0.8494], ["O", 0.1643, 0.8224, 0.6435], ["O", 0.5014, 0.2106, 0.7509], ["O", 0.9512, 0.0749, 0.7435], ["O", 0.1796, 0.8349, 0.9663], ["Ti", 0.1711, 0.7053, 0.9391], ["O", 0.9817, 0.5009, 0.6409], ["Ti", 0.4964, 0.5977, 0.7208], ["Ti", 0.3381, 0.3301, 0.6675], ["Ti", 0.6455, 0.6178, 0.8663], ["O", 0.8504, 0.191, 0.6412], ["O", 0.4304, 0.4757, 0.757], ["Ti", 0.4871, 0.0637, 0.8369], ["O", 0.3883, 0.6698, 0.7343], ["O", 0.0304, 0.7278, 0.79], ["O", 0.7269, 0.8099, 0.852], ["O", 0.1234, 0.5214, 0.9167], ["O", 0.627, 0.6804, 0.6901], ["O", 0.0095, 0.5021, 0.9652], ["O", 0.2891, 0.3685, 0.9076], ["La", 0.4416, 0.6588, 0.9222], ["Ti", 0.994, 0.7088, 0.6711], ["O", 0.6565, 0.6169, 0.9057], ["Ti", 0.8341, 0.9133, 0.8182], ["Ti", 0.3541, 0.0699, 0.728], ["O", 0.1404, 0.1767, 0.6878], ["O", 0.1674, 0.3212, 0.6411]]}, "structure_after_r2scan": {"lattice_angstrom": [[9.228, 5.328, 0.0], [-9.228, 5.328, 0.0], [0.0, 0.0, 45.289]], "sites_fractional": [["Si", 0.9989, 0.5024, 0.6049], ["Si", 0.1665, 0.8336, 0.6062], ["Si", 0.0005, 0.0054, 0.6036], ["Si", 0.1678, 0.3352, 0.6045], ["Si", 0.3349, 0.6723, 0.6047], ["Si", 0.3342, 0.1691, 0.6046], ["Si", 0.4969, 0.499, 0.6056], ["Si", 0.6677, 0.8377, 0.6038], ["Si", 0.499, 0.0033, 0.6051], ["Si", 0.6678, 0.3361, 0.6047], ["Si", 0.8369, 0.6709, 0.606], ["Si", 0.8348, 0.1711, 0.6046], ["C", 0.1662, 0.6683, 0.5914], ["C", 0.3316, 0.0007, 0.5916], ["C", 0.1691, 0.1698, 0.5905], ["C", 0.3335, 0.5038, 0.5916], ["C", 0.5011, 0.8377, 0.5908], ["C", 0.5012, 0.3354, 0.5911], ["C", 0.6667, 0.6674, 0.5928], ["C", 0.8334, 0.0038, 0.5903], ["C", 0.667, 0.1686, 0.5914], ["C", 0.833, 0.5031, 0.5912], ["C", 0.0018, 0.8372, 0.5918], ["C", 0.0016, 0.3367, 0.5911], ["Si", 0.1664, 0.6668, 0.5497], ["Si", 0.3324, 0.9997, 0.5498], ["Si", 0.1673, 0.1671, 0.5492], ["Si", 0.3331, 0.5006, 0.5497], ["Si", 0.5001, 0.8344, 0.5494], ["Si", 0.5003, 0.3337, 0.5496], ["Si", 0.6666, 0.6661, 0.5501], ["Si", 0.8332, 0.0009, 0.5491], ["Si", 0.6666, 0.1666, 0.5496], ["Si", 0.833, 0.5005, 0.5496], ["Si", 0.0007, 0.8339, 0.5498], ["Si", 0.0005, 0.334, 0.5495], ["C", 0.1667, 0.5, 0.5357], ["C", 0.3333, 0.8333, 0.5357], ["C", 0.1667, 1.0, 0.5357], ["C", 0.3333, 0.3333, 0.5357], ["C", 0.5, 0.6667, 0.5357], ["C", 0.5, 0.1667, 0.5357], ["C", 0.6667, 0.5, 0.5357], ["C", 0.8333, 0.8333, 0.5357], ["C", 0.6667, 1.0, 0.5357], ["C", 0.8333, 0.3333, 0.5357], ["C", 0.0, 0.6667, 0.5357], ["C", 0.0, 0.1667, 0.5357], ["Si", 0.1667, 0.5, 0.4939], ["Si", 0.3333, 0.8333, 0.4939], ["Si", 0.1667, 1.0, 0.4939], ["Si", 0.3333, 0.3333, 0.4939], ["Si", 0.5, 0.6667, 0.4939], ["Si", 0.5, 0.1667, 0.4939], ["Si", 0.6667, 0.5, 0.4939], ["Si", 0.8333, 0.8333, 0.4939], ["Si", 0.6667, 1.0, 0.4939], ["Si", 0.8333, 0.3333, 0.4939], ["Si", 0.0, 0.6667, 0.4939], ["Si", 0.0, 0.1667, 0.4939], ["C", 0.1667, 0.6667, 0.48], ["C", 0.3333, 0.0, 0.48], ["C", 0.1667, 0.1667, 0.48], ["C", 0.3333, 0.5, 0.48], ["C", 0.5, 0.8333, 0.48], ["C", 0.5, 0.3333, 0.48], ["C", 0.6667, 0.6667, 0.48], ["C", 0.8333, 0.0, 0.48], ["C", 0.6667, 0.1667, 0.48], ["C", 0.8333, 0.5, 0.48], ["C", 0.0, 0.8333, 0.48], ["C", 0.0, 0.3333, 0.48], ["Si", 0.1667, 0.6667, 0.4383], ["Si", 0.3333, 0.0, 0.4383], ["Si", 0.1667, 0.1667, 0.4383], ["Si", 0.3333, 0.5, 0.4383], ["Si", 0.5, 0.8333, 0.4383], ["Si", 0.5, 0.3333, 0.4383], ["Si", 0.6667, 0.6667, 0.4383], ["Si", 0.8333, 0.0, 0.4383], ["Si", 0.6667, 0.1667, 0.4383], ["Si", 0.8333, 0.5, 0.4383], ["Si", 0.0, 0.8333, 0.4383], ["Si", 0.0, 0.3333, 0.4383], ["C", 1.0, 0.5, 0.4245], ["C", 0.1667, 0.8333, 0.4245], ["C", 0.0, 0.0, 0.4245], ["C", 0.1667, 0.3333, 0.4245], ["C", 0.3333, 0.6667, 0.4245], ["C", 0.3333, 0.1667, 0.4245], ["C", 0.5, 0.5, 0.4245], ["C", 0.6667, 0.8333, 0.4245], ["C", 0.5, 1.0, 0.4245], ["C", 0.6667, 0.3333, 0.4245], ["C", 0.8333, 0.6667, 0.4245], ["C", 0.8333, 0.1667, 0.4245], ["Si", 1.0, 0.5, 0.3827], ["Si", 0.1667, 0.8333, 0.3827], ["Si", 0.0, 0.0, 0.3827], ["Si", 0.1667, 0.3333, 0.3827], ["Si", 0.3333, 0.6667, 0.3827], ["Si", 0.3333, 0.1667, 0.3827], ["Si", 0.5, 0.5, 0.3827], ["Si", 0.6667, 0.8333, 0.3827], ["Si", 0.5, 1.0, 0.3827], ["Si", 0.6667, 0.3333, 0.3827], ["Si", 0.8333, 0.6667, 0.3827], ["Si", 0.8333, 0.1667, 0.3827], ["C", 0.1667, 0.6667, 0.3688], ["C", 0.3333, 0.0, 0.3688], ["C", 0.1667, 0.1667, 0.3688], ["C", 0.3333, 0.5, 0.3688], ["C", 0.5, 0.8333, 0.3688], ["C", 0.5, 0.3333, 0.3688], ["C", 0.6667, 0.6667, 0.3688], ["C", 0.8333, 0.0, 0.3688], ["C", 0.6667, 0.1667, 0.3688], ["C", 0.8333, 0.5, 0.3688], ["C", 0.0, 0.8333, 0.3688], ["C", 0.0, 0.3333, 0.3688], ["H", 0.1667, 0.6667, 0.3452], ["H", 0.3333, 0.0, 0.3452], ["H", 0.1667, 0.1667, 0.3452], ["H", 0.3333, 0.5, 0.3452], ["H", 0.5, 0.8333, 0.3452], ["H", 0.5, 0.3333, 0.3452], ["H", 0.6667, 0.6667, 0.3452], ["H", 0.8333, 0.0, 0.3452], ["H", 0.6667, 0.1667, 0.3452], ["H", 0.8333, 0.5, 0.3452], ["H", 0.0, 0.8333, 0.3452], ["H", 0.0, 0.3333, 0.3452], ["Si", 0.0009, 0.4991, 0.0014], ["Si", 0.1675, 0.8313, 0.0014], ["Si", 0.0024, 0.9946, 0.9992], ["Si", 0.1664, 0.33, 0.0009], ["Si", 0.3295, 0.6643, 0.0007], ["Si", 0.3323, 0.1614, 0.0018], ["Si", 0.4966, 0.494, 0.9999], ["Si", 0.6565, 0.8215, 0.9993], ["Si", 0.503, 0.9976, 0.9999], ["Si", 0.6652, 0.3305, 0.9997], ["Si", 0.8299, 0.6586, 0.9983], ["Si", 0.8359, 0.1709, 0.0002], ["C", 0.1655, 0.6646, 0.0152], ["C", 0.3351, 0.9976, 0.0143], ["C", 0.1657, 0.1635, 0.0141], ["C", 0.3328, 0.4977, 0.0136], ["C", 0.4972, 0.8292, 0.0142], ["C", 0.499, 0.3305, 0.014], ["C", 0.6645, 0.6603, 0.0131], ["C", 0.8303, 0.9959, 0.0115], ["C", 0.6677, 0.1663, 0.0138], ["C", 0.8323, 0.4961, 0.0137], ["C", 0.997, 0.827, 0.0133], ["C", 0.0024, 0.3329, 0.0147], ["Si", 0.1664, 0.6664, 0.0561], ["Si", 0.3339, 0.9996, 0.0558], ["Si", 0.1662, 0.1661, 0.0557], ["Si", 0.3334, 0.4997, 0.0556], ["Si", 0.4994, 0.8326, 0.0556], ["Si", 0.5001, 0.3332, 0.0557], ["Si", 0.6662, 0.6652, 0.0552], ["Si", 0.8323, 0.999, 0.0546], ["Si", 0.6669, 0.1668, 0.0554], ["Si", 0.8331, 0.4995, 0.0554], ["Si", 0.9988, 0.8316, 0.0552], ["Si", 0.0005, 0.3333, 0.056], ["C", 0.1667, 0.5, 0.0694], ["C", 0.3333, 0.8333, 0.0694], ["C", 0.1667, 1.0, 0.0694], ["C", 0.3333, 0.3333, 0.0694], ["C", 0.5, 0.6667, 0.0694], ["C", 0.5, 0.1667, 0.0694], ["C", 0.6667, 0.5, 0.0694], ["C", 0.8333, 0.8333, 0.0694], ["C", 0.6667, 1.0, 0.0694], ["C", 0.8333, 0.3333, 0.0694], ["C", 0.0, 0.6667, 0.0694], ["C", 0.0, 0.1667, 0.0694], ["Si", 0.1667, 0.5, 0.1112], ["Si", 0.3333, 0.8333, 0.1112], ["Si", 0.1667, 1.0, 0.1112], ["Si", 0.3333, 0.3333, 0.1112], ["Si", 0.5, 0.6667, 0.1112], ["Si", 0.5, 0.1667, 0.1112], ["Si", 0.6667, 0.5, 0.1112], ["Si", 0.8333, 0.8333, 0.1112], ["Si", 0.6667, 1.0, 0.1112], ["Si", 0.8333, 0.3333, 0.1112], ["Si", 0.0, 0.6667, 0.1112], ["Si", 0.0, 0.1667, 0.1112], ["C", 0.1667, 0.6667, 0.1251], ["C", 0.3333, 0.0, 0.1251], ["C", 0.1667, 0.1667, 0.1251], ["C", 0.3333, 0.5, 0.1251], ["C", 0.5, 0.8333, 0.1251], ["C", 0.5, 0.3333, 0.1251], ["C", 0.6667, 0.6667, 0.1251], ["C", 0.8333, 0.0, 0.1251], ["C", 0.6667, 0.1667, 0.1251], ["C", 0.8333, 0.5, 0.1251], ["C", 0.0, 0.8333, 0.1251], ["C", 0.0, 0.3333, 0.1251], ["Si", 0.1667, 0.6667, 0.1668], ["Si", 0.3333, 0.0, 0.1668], ["Si", 0.1667, 0.1667, 0.1668], ["Si", 0.3333, 0.5, 0.1668], ["Si", 0.5, 0.8333, 0.1668], ["Si", 0.5, 0.3333, 0.1668], ["Si", 0.6667, 0.6667, 0.1668], ["Si", 0.8333, 0.0, 0.1668], ["Si", 0.6667, 0.1667, 0.1668], ["Si", 0.8333, 0.5, 0.1668], ["Si", 0.0, 0.8333, 0.1668], ["Si", 0.0, 0.3333, 0.1668], ["C", 1.0, 0.5, 0.1806], ["C", 0.1667, 0.8333, 0.1806], ["C", 0.0, 0.0, 0.1806], ["C", 0.1667, 0.3333, 0.1806], ["C", 0.3333, 0.6667, 0.1806], ["C", 0.3333, 0.1667, 0.1806], ["C", 0.5, 0.5, 0.1806], ["C", 0.6667, 0.8333, 0.1806], ["C", 0.5, 1.0, 0.1806], ["C", 0.6667, 0.3333, 0.1806], ["C", 0.8333, 0.6667, 0.1806], ["C", 0.8333, 0.1667, 0.1806], ["Si", 1.0, 0.5, 0.2224], ["Si", 0.1667, 0.8333, 0.2224], ["Si", 0.0, 0.0, 0.2224], ["Si", 0.1667, 0.3333, 0.2224], ["Si", 0.3333, 0.6667, 0.2224], ["Si", 0.3333, 0.1667, 0.2224], ["Si", 0.5, 0.5, 0.2224], ["Si", 0.6667, 0.8333, 0.2224], ["Si", 0.5, 1.0, 0.2224], ["Si", 0.6667, 0.3333, 0.2224], ["Si", 0.8333, 0.6667, 0.2224], ["Si", 0.8333, 0.1667, 0.2224], ["C", 0.1667, 0.6667, 0.2363], ["C", 0.3333, 0.0, 0.2363], ["C", 0.1667, 0.1667, 0.2363], ["C", 0.3333, 0.5, 0.2363], ["C", 0.5, 0.8333, 0.2363], ["C", 0.5, 0.3333, 0.2363], ["C", 0.6667, 0.6667, 0.2363], ["C", 0.8333, 0.0, 0.2363], ["C", 0.6667, 0.1667, 0.2363], ["C", 0.8333, 0.5, 0.2363], ["C", 0.0, 0.8333, 0.2363], ["C", 0.0, 0.3333, 0.2363], ["H", 0.1667, 0.6667, 0.2599], ["H", 0.3333, 0.0, 0.2599], ["H", 0.1667, 0.1667, 0.2599], ["H", 0.3333, 0.5, 0.2599], ["H", 0.5, 0.8333, 0.2599], ["H", 0.5, 0.3333, 0.2599], ["H", 0.6667, 0.6667, 0.2599], ["H", 0.8333, 0.0, 0.2599], ["H", 0.6667, 0.1667, 0.2599], ["H", 0.8333, 0.5, 0.2599], ["H", 0.0, 0.8333, 0.2599], ["H", 0.0, 0.3333, 0.2599], ["O", 0.8375, 0.0556, 0.8571], ["O", 0.0054, 0.3464, 0.6877], ["O", 0.8816, 0.525, 0.6898], ["Ti", 0.2251, 0.7995, 0.7858], ["La", 0.0037, 0.5527, 0.8759], ["Ti", 0.0035, 0.1571, 0.8762], ["O", 0.393, 0.1273, 0.8547], ["O", 0.9312, 0.4446, 0.8231], ["Ti", 0.6096, 0.5585, 0.7772], ["O", 0.3452, 0.6971, 0.6405], ["O", 0.2119, 0.6075, 0.8437], ["O", 0.4937, 0.4186, 0.8582], ["Ti", 0.387, 0.6522, 0.8293], ["Ti", 0.1888, 0.0082, 0.8377], ["O", 0.6169, 0.1568, 0.8091], ["O", 0.315, 0.6586, 0.9646], ["O", 0.4861, 0.0082, 0.6414], ["Ti", 0.6415, 0.9032, 0.8648], ["O", 0.96, 0.2176, 0.9116], ["O", 0.3309, 0.1603, 0.9654], ["O", 0.333, 0.8048, 0.9158], ["O", 0.5943, 0.0621, 0.8704], ["O", 0.4707, 0.4748, 0.6414], ["O", 0.6351, 0.7966, 0.9635], ["Ti", 0.8459, 0.3667, 0.6699], ["O", 0.3701, 0.0065, 0.6902], ["O", 0.6284, 0.8872, 0.9043], ["La", 0.8294, 0.9842, 0.9386], ["Ti", 0.517, 0.1809, 0.6689], ["Ti", 0.3263, 0.5489, 0.7674], ["O", 0.6702, 0.3275, 0.6412], ["O", 0.9959, 0.0264, 0.6391], ["O", 0.0355, 0.9707, 0.8145], ["O", 0.2019, 0.0685, 0.7342], ["O", 0.1683, 0.3313, 0.9634], ["O", 0.8606, 0.199, 0.9641], ["Ti", 0.3628, 0.3051, 0.9404], ["Ti", 0.6769, 0.8601, 0.6784], ["Ti", 0.992, 0.1613, 0.663], ["O", 0.3017, 0.9526, 0.8129], ["O", 0.6592, 0.3346, 0.9634], ["O", 0.0115, 0.991, 0.9638], ["Ti", 0.1001, 0.9127, 0.9026], ["O", 0.0042, 0.2408, 0.7984], ["La", 0.4967, 0.0676, 0.9204], ["O", 0.9747, 0.9786, 0.8987], ["O", 0.1929, 0.6743, 0.6903], ["O", 0.2643, 0.8576, 0.7484], ["O", 0.8125, 0.6323, 0.9622], ["O", 0.5116, 0.86, 0.6882], ["O", 0.7879, 0.2132, 0.757], ["O", 0.0106, 0.8416, 0.6948], ["Ti", 0.3665, 0.2643, 0.8788], ["O", 0.1644, 0.4798, 0.7443], ["O", 0.5236, 0.6368, 0.8001], ["O", 0.1792, 0.1631, 0.8589], ["Ti", 0.7121, 0.481, 0.9345], ["O", 0.8168, 0.4386, 0.9121], ["O", 0.6778, 0.2188, 0.6885], ["O", 0.0463, 0.7275, 0.915], ["O", 0.3264, 0.7082, 0.7896], ["O", 0.8612, 0.6832, 0.642], ["Ti", 0.3515, 0.8266, 0.668], ["O", 0.2656, 0.4631, 0.8073], ["Ti", 0.0802, 0.397, 0.8226], ["O", 0.864, 0.0122, 0.6895], ["Ti", 0.6541, 0.2441, 0.7735], ["Ti", 0.0324, 0.3578, 0.9416], ["O", 0.4624, 0.3011, 0.6893], ["O", 0.6799, 0.6393, 0.7434], ["O", 0.495, 0.6665, 0.8655], ["O", 0.3453, 0.1813, 0.641], ["Ti", 0.1707, 0.4991, 0.7036], ["Ti", 0.0385, 0.0142, 0.7118], ["O", 0.6983, 0.434, 0.7856], ["O", 0.5062, 0.3129, 0.9154], ["O", 0.0584, 0.3383, 0.8602], ["O", 0.6741, 0.8506, 0.6395], ["Ti", 0.8589, 0.5609, 0.8105], ["O", 0.4785, 0.475, 0.9622], ["O", 0.3255, 0.4711, 0.6944], ["O", 0.115, 0.8617, 0.8636], ["O", 0.7651, 0.9581, 0.7932], ["O", 0.2746, 0.0696, 0.9087], ["O", 0.4973, 0.8643, 0.834], ["O", 0.796, 0.6983, 0.7979], ["O", 0.5203, 0.001, 0.9645], ["Ti", 0.881, 0.1184, 0.771], ["O", 0.8057, 0.579, 0.8493], ["O", 0.1662, 0.8204, 0.643], ["O", 0.4966, 0.1627, 0.7516], ["O", 0.9534, 0.0504, 0.7443], ["O", 0.1794, 0.8285, 0.9657], ["Ti", 0.1801, 0.6992, 0.9395], ["O", 0.9841, 0.5024, 0.6408], ["Ti", 0.511, 0.5785, 0.7196], ["Ti", 0.34, 0.3322, 0.666], ["Ti", 0.6489, 0.602, 0.8663], ["O", 0.8509, 0.1887, 0.6411], ["O", 0.425, 0.4474, 0.756], ["Ti", 0.4934, 0.0418, 0.8365], ["O", 0.445, 0.6804, 0.7373], ["O", 0.0362, 0.688, 0.7944], ["O", 0.7468, 0.7984, 0.8506], ["O", 0.1356, 0.5158, 0.9169], ["O", 0.6373, 0.6861, 0.6901], ["O", 0.0159, 0.5024, 0.965], ["O", 0.2851, 0.3388, 0.9072], ["La", 0.4542, 0.6591, 0.9234], ["Ti", 0.9949, 0.701, 0.6694], ["O", 0.6642, 0.6047, 0.9055], ["Ti", 0.8381, 0.8687, 0.8146], ["Ti", 0.3415, 0.0296, 0.7294], ["O", 0.1442, 0.1751, 0.6877], ["O", 0.1675, 0.3207, 0.6409]]}, "definitions": "The barrier for holes is the channel's valence edge less the insulator's, and that for electrons is the insulator's conduction edge less the channel's. By our own rule, the glass's valence edge passes over one filled level for every 20 anions, which in oxides usually puts it 0.2 to 0.7 eV under the highest, and with nitrogen can put it further. Its conduction edge passes over up to as many empty levels that are spread over fewer than ten atoms.", "run_times": ["r²SCAN and HSE06 on the channel's crystal (8 atoms): 8 s on 16 vCPUs (Intel Xeon).", "melt, quench and vibrations of the glass with PET-MAD, 6 runs (103 atoms): 2,881 to 3,139 s each on 4 vCPUs (AMD EPYC).", "r²SCAN relaxation of the glass in the DFT code, 6 runs (103 atoms): 162 to 531 s each on 16 vCPUs (AMD EPYC, Intel Xeon).", "levels of the glass in the DFT code, once with HSE06 and twice with dielectric-dependent PBE0, 6 runs (103 atoms): 287 to 853 s each on 16 vCPUs (AMD EPYC, Intel Xeon).", "melt and quench of the insulator on the channel with PET-MAD, 10 runs (283 atoms): 866 to 1,458 s each on 16 vCPUs (AMD EPYC, Intel Xeon).", "r²SCAN relaxation of the stack in the DFT code, 10 runs (379 atoms): 269 to 809 s each on 16 vCPUs (Intel Xeon)."]}